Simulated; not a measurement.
{"formula": "Ca16Si17N34", "space_group": "F-43m", "property": "magnetic moments under pressure", "method": {"name": "r²SCAN, from cells of slightly less and more volume with the shape and atoms relaxed, at 0 K", "program": "dft", "known_error": "In our tests of r²SCAN on three strongly magnetic metals, the net moment's fall with pressure was within 12% of the measured one in two of them, but three times too small in YFe₂, and in 29 crystals whose d ln m/d ln V was 1 or more, another meta-GGA found no magnetic order in half, and typically differed by a factor of two in the rest."}, "caution": "Some of these results are doubtful; see the notes after them.", "values": {"log_moment_slope_with_log_volume": null, "hydrostatic_bulk_modulus_GPa": 133}, "structure": {"cell": {"a": 14.994}, "sites": [["Ca", "16e", 0.4229, 0.4229, 0.4229], ["Ca", "24f", 0.2117, 0, 0], ["Ca", "24g", 0.503, 0.25, 0.25], ["Si", "4a", 0, 0, 0], ["Si", "16e", 0.1346, 0.1346, 0.1346], ["Si", "16e", 0.3196, 0.3196, 0.3196], ["Si", "16e", 0.6366, 0.6366, 0.6366], ["Si", "16e", 0.8224, 0.8224, 0.8224], ["N", "4c", 0.25, 0.25, 0.25], ["N", "4d", 0.75, 0.75, 0.75], ["N", "16e", 0.0682, 0.0682, 0.0682], ["N", "16e", 0.5728, 0.5728, 0.5728], ["N", "48h", 0.1161, 0.1161, 0.2493], ["N", "48h", 0.1157, 0.1157, 0.75]], "relaxed_in": "r²SCAN", "starting_structure": "a calculated one from the Materials Project"}, "ground_state": {"method": "r²SCAN", "program": "dft", "energy_above_hull_meV_per_atom": 48, "magnetic_order": "ferromagnetic"}, "notes_on_the_results": {"notes": ["With 2% less and more volume (steps of 0.02 in ln V), and the shape and atoms relaxed, in the same magnetic order, the pressure changes by +2.81 and −2.53 GPa, which is a bulk modulus of 133 GPa.", "The moments are too weak for a slope, at 0.022 μB per atom. From the squeezed cell to the stretched one, the integral of the spin density's size is 0.021, 0.022 and 0.028 μB per atom.", "Its elastic constants didn't settle whether the structure is mechanically stable, and these results are for it with its symmetry kept.", "The remaining notes are on the crystal's structure and ground state.", "DFT often gives a metal weak moments that the real one lacks, so this one's may not be real.", "The ground state's Fermi level lies about 0.4 eV below a gap of about 3.0 eV, with 2 holes between them for every 67 atoms. A functional without exact exchange, or a high symmetry, can spread out a carrier that the real crystal traps."]}, "run_times": {"this_property": ["r²SCAN relaxation in a fixed cell, 3 runs (67 atoms, 5×5×5 k-mesh, spin-polarised): from 3.4 min (6 steps) to 5.2 min (5 steps) on 16 vCPUs (Intel Xeon), summing to 13 min."]}}